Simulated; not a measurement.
{"formula": "LiCuNp2O2Te2", "space_group": "P-4m2", "property": "orbital make-up of the electronic states", "method": {"name": "r²SCAN, with Löwdin's projections of the states", "program": "our DFT code", "known_error": "In our tests on 61 crystals, our DFT code and VASP agreed within 0.05 eV on a centre and 1 point on a share nine times in ten, but another choice of orbitals often changes a share by 10 to 60% of itself, and typically moves a centre by 0.1 eV, or by 0.3 for an early metal's d and 0.7 for a metal's p."}, "notes": ["Our DFT code projects the states on free atoms' orbitals, made orthogonal by Löwdin's method, and our own script averages over energy, so counts and shares are approximate.", "A shell's centre is the mean energy of the middle 80% of its filled states, over all its element's atoms, and its marks are the means around their 10% and 90% points. Its count includes its share of the bonds, so a formally empty shell has one too.", "What a shell has below the lowest energy that is counted, as in the 2s bands of N, O and F, is left out, so its count can be short.", "Energies are from the valence-band top, and states are counted down to −12 eV, or −17 for Te 5s. A shell may have gaps between its marks, so its centre is a mean and needn't be a level. Weight in a distant band can pull a mark far out, and the centre too.", "In reality the 5f states of Np are much changed by spin–orbit coupling and by correlation, which are left out, so their figures are only a rough guide.", "The shares of the highest filled and the lowest empty state are means over any states that are degenerate with them. Those within 0.3 eV can differ, since a flatter band nearby can outweigh that state.", "The rest of the states lies in shells that aren't named, such as most elements' outer s, or in no orbital, as between the atoms. Most metals' empty p shells aren't projected on, so their neighbours' counts and shares take in part of that weight.", "The d shell of Np is wide enough to take in part of the neighbours' states, so its weight in the filled states can be too high.", "These states are calculated without spin–orbit coupling, which would split Te 5p.", "The remaining notes are on the crystal's structure and ground state.", "A partly filled 5f shell has several states in r²SCAN, and a calculation can end in one that is up to 0.1 eV per atom above the lowest, with another gap and another ranking of the magnetic orders.", "The ground state's moments on neptunium are the spins alone, without the orbital moments that spin–orbit coupling brings. The real moments on neptunium, and their order, may be quite different, or they may vanish.", "r²SCAN puts the filled 5f levels of neptunium too high and the empty ones too low, so the real gap may be much wider than r²SCAN's.", "With spin–orbit coupling a gap in r²SCAN is usually too narrow, so it needn't be nearer the real one than the gap without.", "r²SCAN can choose the wrong magnetic order, or give one to a crystal that really has none."], "structure": {"cell": {"a": 4.104, "c": 9.433}, "sites": [["Li", "1a", 0, 0, 0], ["Cu", "1b", 0.5, 0.5, 0], ["Np", "2g", 0, 0.5, 0.3744], ["O", "1c", 0.5, 0.5, 0.5], ["O", "1d", 0, 0, 0.5], ["Te", "2g", 0, 0.5, 0.8199]], "relaxed_in": "r²SCAN", "starting_structure": "a calculated one from the Open Quantum Materials Database"}, "values": {"filled_shells": {"Cu 3d": {"electrons_per_atom": 9.9, "centre_eV": -2.48, "lower_mark_eV": -3.5, "upper_mark_eV": -1.4}, "Np 6d": {"electrons_per_atom": 1.5, "centre_eV": -4.57, "lower_mark_eV": -8.0, "upper_mark_eV": -1.1}, "Np 5f": {"electrons_per_atom": 4.2, "centre_eV": -0.36, "lower_mark_eV": -2.5, "upper_mark_eV": -0.1}, "O 2p": {"electrons_per_atom": 4.7, "centre_eV": -4.84, "lower_mark_eV": -5.7, "upper_mark_eV": -3.6}, "Te 5s": {"electrons_per_atom": 1.7, "centre_eV": -11.6, "lower_mark_eV": -12.0, "upper_mark_eV": -9.7}, "Te 5p": {"electrons_per_atom": 4.8, "centre_eV": -3.13, "lower_mark_eV": -5.0, "upper_mark_eV": -1.2}}, "shares_within_0.3_eV_of_the_valence_band_top_percent": {"Np 5f": 85, "Te 5p": 5, "Np 6d": 4, "O 2p": 4, "Cu 3d": 1, "the rest": 1}, "shares_within_0.3_eV_of_the_conduction_band_bottom_percent": {"Np 5f": 83, "Np 6d": 9, "O 2p": 1, "Te 5p": 1, "Te 5s": 1, "the rest": 5}, "shares_of_the_highest_filled_state_percent": {"Np 5f": 89, "O 2p": 9, "Np 6d": 1}, "shares_of_the_lowest_empty_state_percent": {"Np 5f": 79, "Np 6d": 12, "Te 5p": 1, "O 2p": 1, "the rest": 7}}, "ground_state": {"method": "r²SCAN", "program": "our DFT code", "energy_above_hull_meV_per_atom": 14, "magnetic_order": "antiferromagnetic"}, "run_times": {"this_property": ["Our DFT code, r²SCAN single point with density of states (16 atoms, 75 k-points, 600-point k-mesh for the density of states, spin-polarised): 91 s on 16 vCPUs (AMD EPYC)."]}}